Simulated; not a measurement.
{"formula": "Mg2BN2Br", "space_group": "C2/c", "property": "Bader charges", "method": {"name": "r²SCAN, with Bader's analysis of the density", "program": "our DFT code", "known_error": "In our tests on over 100 crystals, our DFT code's and VASP's mean charges of an element differed by 0.01 e in the median, and by about 0.3 e at most, in perchlorates, where our DFT code's match a calculation with all the electrons."}, "notes": ["A Bader charge is not an oxidation state: in a salt it's usually smaller, and in an alloy it also counts how the atoms share the space.", "Our own script averages the atoms' charges, and gives any maximum of the density on a bond between two like atoms of a non-metal or metalloid to those atoms.", "The remaining notes are on the crystal's structure and ground state.", "The gap in r²SCAN is typically 20 to 30% too narrow, by our tests."], "values": {"mean_charges_e": {"Mg": 1.72, "B": 2.21, "N": -2.38, "Br": -0.89}, "mean_basin_volumes_Å3": {"Mg": 5.8, "B": 2.8, "N": 21.6, "Br": 35.0}}, "structure": {"cell": {"a": 9.143, "b": 6.618, "c": 6.49, "beta": 109.36}, "sites": [["Mg", "8f", 0.2421, 0.1029, 0.1637], ["B", "4e", 0, 0.8869, 0.25], ["N", "8f", 0.1549, 0.1126, 0.822], ["Br", "4e", 0, 0.3693, 0.25]], "relaxed_in": "r²SCAN", "starting_structure": "a calculated one from the Materials Project"}, "ground_state": {"method": "r²SCAN", "program": "our DFT code", "energy_above_hull_meV_per_atom": 6, "magnetic_order": "none"}, "run_times": {"this_property": ["Our DFT code, r²SCAN single point with Bader charges (12 atoms, 192 k-points): 20 s on 4 vCPUs (AMD EPYC)."]}}